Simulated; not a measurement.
{"formula": "C17H11NdO11", "space_group": "P-1", "property": "band gap", "method": {"name": "HSE06, without phonons or spin–orbit coupling", "program": "our DFT code", "known_error": "In our tests on crystals other than halides to which it gave 4 to 6 eV, HSE06 missed 14 measured band gaps by 0.4 eV on average, nearly always too narrow, and 28 edges of absorption by as much, either way."}, "notes": ["HSE06's band edges were sought on its k-mesh, at points where the ground state's bands lie at or near their edges, and where its own levels pointed to a narrower gap. So a place that symmetry doesn't fix is usually taken from those bands, and is only rough.", "Real 4f levels can lie within the gap, and absorb light below it.", "Coordinates of k are in the reciprocal axes of the conventional cell.", "The remaining notes are on the crystal's structure and ground state.", "Nd is calculated as trivalent, with its 4f electrons held in the core, so their moment and levels are left out. Its PAW file is pslibrary's, regenerated with an added f projector that was set by agreement with VASP."], "structure": {"cell": {"a": 8.808, "b": 8.715, "c": 12.559, "alpha": 81.83, "beta": 69.72, "gamma": 60.02}, "sites": [["Nd", "2i", 0.0831, 0.27, 0.0862], ["H", "2i", 0.0553, 0.0432, 0.348], ["H", "2i", 0.0635, 0.5384, 0.2709], ["H", "2i", 0.1367, 0.501, 0.6033], ["H", "2i", 0.16, 0.2323, 0.5621], ["H", "2i", 0.2133, 0.9043, -0.0088], ["H", "2i", 0.2695, 0.6032, 0.5169], ["H", "2i", 0.3407, 0.8744, 0.3854], ["H", "2i", 0.3892, 0.9344, 0.9462], ["H", "2i", 0.3809, 0.8289, 0.7889], ["H", "2i", 0.4537, 0.684, 0.0352], ["H", "2i", 0.4922, 0.4958, 0.6392], ["C", "2i", 0.1101, 0.9758, 0.7038], ["C", "2i", 0.153, 0.6455, 0.0606], ["C", "2i", 0.183, 0.5569, 0.2506], ["C", "2i", 0.2482, 0.6144, 0.1444], ["C", "2i", 0.2465, 0.4893, 0.525], ["C", "2i", 0.2583, 0.024, 0.6767], ["C", "2i", 0.2644, 0.1591, 0.6035], ["C", "2i", 0.2696, 0.5261, 0.3312], ["C", "2i", 0.3313, 0.3924, 0.8381], ["C", "2i", 0.3241, 0.1323, 0.2319], ["C", "2i", 0.3912, 0.93, 0.7307], ["C", "2i", 0.4001, 0.6411, 0.1178], ["C", "2i", 0.4059, 0.1987, 0.5865], ["C", "2i", 0.4294, 0.54, 0.3029], ["C", "2i", 0.4523, 0.9046, 0.3673], ["C", "2i", 0.4616, 0.0367, 0.2934], ["C", "2i", 0.492, 0.6001, 0.1965], ["O", "2i", 0.0316, 0.0065, 0.6247], ["O", "2i", 0.0674, 0.9086, 0.7939], ["O", "2i", 0.0728, 0.5563, 0.0656], ["O", "2i", 0.1474, 0.7596, 0.9862], ["O", "2i", 0.1578, 0.1638, 0.2775], ["O", "2i", 0.1888, 0.4811, 0.4357], ["O", "2i", 0.2087, 0.5073, 0.796], ["O", "2i", 0.2582, 0.9874, -0.0067], ["O", "2i", 0.3148, 0.2799, 0.9085], ["O", "2i", 0.3764, 0.1802, 0.1319], ["O", "2i", 0.416, 0.3385, 0.5252]], "relaxed_in": "r²SCAN+rVV10", "starting_structure": "a measured one from the Crystallography Open Database"}, "values": {"band_gap_eV": 4.04, "gap_type": "indirect, but nearly direct", "valence_top_at": "zone-boundary point k = (0.5, 0, 0)", "conduction_bottom_at": "zone-boundary point k = (0, 0, 0.5)", "least_direct_gap_eV": 4.07, "least_direct_gap_at": "near k = (−0.21, 0.03, 0.24)"}, "ground_state": {"method": "r²SCAN+rVV10", "program": "our DFT code", "energy_above_hull_meV_per_atom": 184, "band_gap_eV": 3.21, "magnetic_order_without_4f_moments": "none"}, "run_times": {"this_property": ["Our DFT code, HSE06 single point with band energies (80 atoms, 12 k-points, bands at 8 k-points): 11 min on 32 vCPUs (AMD EPYC)."]}}